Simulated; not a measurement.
{"step": "NH2* + O* → NH* + OH*", "face": "Rh(100)", "about": "Part of a network of reactions for the thermal atomic layer deposition of Rh on itself. The slab was cut from the crystal at rev-vdW-DF2's lattice (a = 3.811 Å), and is 7.6 Å thick, with its lowest 60% of atoms held. In rev-vdW-DF2 its surface energy is 14% above that of the lowest face that was tried, (111). In rev-vdW-DF2's tests of this slab with Cl, CO and an adatom, a finer k-mesh than the energies' moved an energy of adsorption by up to 0.01 eV (0.6%), a wider cell (where the site was the same) by 0.007 eV (0.4%), and more held layers by 0.02 eV (1.1%), where the percentages are of those energies' mean size.", "method": "Plane-wave PAW DFT in our DFT code. rev-vdW-DF2 made the structures and vibrations, from starts that learned potentials proposed, and r²SCAN+rVV10, optB88-vdW and RPBE are single points on those structures. optB88-vdW is close kin to rev-vdW-DF2, so their agreement shows little, and RPBE has no dispersion, so it binds large fragments too weakly. A star marks what is adsorbed. Each fragment is alone in its cell on a clean face, where a film that grows is crowded and rough. Energies are electronic, with no zero-point energy unless they say so. The slab is Rh80, with its lowest 48 atoms held, in a cell of 1.16 nm² by 22.5 Å, with a dipole correction. Its k-mesh is 2×2 shifted for structures and 3×3 for energies, which are extrapolated from a Gaussian smearing of 0.2 eV. Each energy had a search for lower electronic states. rev-vdW-DF2's also tested for a magnet, and the other methods have spin only where it found one. Wavenumbers are with the slab held still, so by the reduced mass the stretch of a bond to one of its atoms is too low, by up to about half where that atom is much the lighter. Reactants and products are each at their lowest found, and apart, from runs that aren't among those timed here. Atoms count as bonded within 1.22 times the sum of their covalent radii plus 0.1 Å, and hollows of different stacking aren't told apart.", "search": "The learned potential PET-MAD began 18 scans and 40 guesses with the bonds half made, and refined the lowest, which it also tried at 24 other places. Another learned potential climbed from 32 copies of the lowest tops. DFT tried 1 of the lowest paths, and a lower one may exist. Moves between sites and conformers are taken to be faster than the step. One calculator jumped between all these structures, which is the likely cause of any warning on its trajectory's energy.", "known_errors": ["Against 15 barriers of small molecules on Ru, Rh, Ir and NiAl, derived from measurements (three are those of functionals that match molecular beams, one of them RPBE), the mean absolute error was 0.41 eV (46% of the mean size) in rev-vdW-DF2, 0.50 (55%) in r²SCAN+rVV10, 0.35 (39%) in optB88-vdW and 0.16 (18%) in RPBE. On average rev-vdW-DF2 put the 7 from the gas 0.56 eV (77%) too low, the 5 splittings on the surface 0.29 eV (31%) too low and the 3 recombinations 0.28 eV (22%) too high. In rev-vdW-DF2, 29 differences between them of over 0.2 eV (0.87 on average) were 58% off, and 86% had the right sign. So rev-vdW-DF2 missed our pass mark (0.2 eV and 25%, with differences under 50% off and 85% right in sign). RPBE met it. Trends between faces are barely tested. No measured case had a halogen, a precursor or a large ligand, or was on Mo or a silicide.", "A random 162 steps were searched again on PET-MAD alone, about three times as hard and from another seed. In rev-vdW-DF2 its top was over 0.1 eV lower (about 14% of a typical barrier) in 24, and that much higher in 11. Only 10 of the lower ones were converged saddles that lead to the products, and those were at most 0.5 eV lower.", "As a test of the program alone, VASP made r²SCAN+rVV10 single points on the same structures for 1099 steps of smaller fragments without spin. Its barriers differed from our DFT code's by a mean 0.004 eV (0.6% of their mean size), and by at most 0.03."], "outcome": "The top is a saddle that was converged on DFT's forces, with a negative curvature along its mode. DFT relaxations from its two sides gave the structures before and after it. Those could stop at 0.05 eV/Å, so either may be a shelf and no true minimum.", "top_above_the_reactants_eV": {"rev-vdW-DF2": 0.53, "r²SCAN+rVV10": 0.61, "optB88-vdW": 0.56, "RPBE": 0.54, "range": "0.08 eV, 14% of their mean size (0.08 eV without RPBE)"}, "reaction_energy_eV": {"rev-vdW-DF2": -0.2, "r²SCAN+rVV10": -0.23, "optB88-vdW": -0.16, "RPBE": -0.18, "range": "0.07 eV, 36% of their mean size (0.07 eV without RPBE)", "signs": "agree"}, "rates": {"about": "By transition-state theory, at kT/h over the highest in free energy of the top and the two sides, with no tunnelling, diffusion or count of equivalent paths. Where two fragments meet, a constant is per site, and is to be multiplied by both coverages. The adsorbate's atoms vibrate harmonically on a rigid slab, with imaginary modes and those under 50 cm⁻¹ raised to that, which understates the entropy of what is loosely bound.", "°C": [200, 300, 400], "forward": {"rev-vdW-DF2_zero_point_change_to_the_top_eV": -0.12, "rev-vdW-DF2_prefactor_over_the_top_at_300_°C_per_s": "1.5e+12", "log10_rate_constant_per_s": {"rev-vdW-DF2": [7.8, 8.6, 9.1], "r²SCAN+rVV10": [7.0, 7.9, 8.5], "optB88-vdW": [7.5, 8.3, 8.9], "RPBE": [7.8, 8.5, 9.1], "range": [0.8, 0.7, 0.6], "range_without_RPBE": [0.8, 0.7, 0.6]}}, "backward": {"rev-vdW-DF2_zero_point_change_to_the_top_eV": -0.1, "rev-vdW-DF2_prefactor_over_the_top_at_300_°C_per_s": "2.1e+12", "log10_rate_constant_per_s": {"rev-vdW-DF2": [5.6, 6.8, 7.6], "r²SCAN+rVV10": [4.5, 5.9, 6.8], "optB88-vdW": [5.7, 6.9, 7.7], "RPBE": [5.8, 6.9, 7.7], "range": [1.3, 1.0, 0.9], "range_without_RPBE": [1.2, 1.0, 0.9]}}}, "in_rev-vdW-DF2": {"apart": {"NH2*": "N to 2 Rh", "O*": "O to 4 Rh", "NH*": "N to 4 Rh", "OH*": "O to 2 Rh"}, "along_the_path": {"before": {"eV_against_the_top_on_the_structures_mesh": -0.51, "parting_N1–H3_Å": 1.03, "forming_H3–O4_Å": 2.06, "bonded": "N to 2 Rh; O to 2 Rh"}, "top": {"eV_against_the_top_on_the_structures_mesh": 0.0, "parting_N1–H3_Å": 1.38, "forming_H3–O4_Å": 1.14, "bonded": "N to 2 Rh; O to 2 Rh"}, "after": {"eV_against_the_top_on_the_structures_mesh": -0.1, "parting_N1–H3_Å": 2.04, "forming_H3–O4_Å": 0.99, "bonded": "N to 2 Rh; O to 2 Rh"}}, "at_the_top": {"bonds_to_the_slab_Å": {"N1–Rh(s)": [1.98, 1.98], "O4–Rh(s)": [2.0, 2.0]}, "own_bonds_Å": {"N1–H2": 1.03, "H3–O4": 1.14}, "bader_charge_e": -0.92, "bader_charges_e": {"N1": -0.95, "H2": 0.37, "H3": 0.55, "O4": -0.89}, "work_function_eV": {"clean": 5.37, "with_it": 5.28}, "d_band_centre_of_the_bonded_atoms_when_clean_eV": -1.69, "largest_move_of_a_slab_atom_Å": 0.11, "wavenumbers_cm-1": "844i 216 366 415 480 522 693 757 765 1190 1382 3324", "structure_Å": "N1 0.00 0.00 1.49; H2 -0.68 0.00 2.26; H3 1.36 0.00 1.74; O4 2.47 0.00 1.50; Rh(s) -0.14 -1.40 0.09; Rh(s) -0.14 1.40 0.09; Rh(s) 2.63 -1.41 0.08; Rh(s) 2.63 1.41 0.08"}}, "run_times": ["a search for a fragment's poses with the learned potential PET-MAD (83 atoms): 139 s on 16 vCPUs (Intel Xeon).", "a search for a step's saddles with the learned potential PET-MAD (84 atoms): 1,310 s on 16 vCPUs (AMD EPYC).", "rev-vdW-DF2 search for a saddle and its ends in our DFT code, with the learned potential PET-MAD choosing the steps (84 atoms): 283 s on 16 vCPUs (AMD EPYC).", "rev-vdW-DF2 relaxation of a slab in our DFT code (80 atoms): 67 s on 16 vCPUs (Intel Xeon).", "rev-vdW-DF2 single point on a slab in our DFT code, with a search for lower electronic states, 3 runs (80 to 84 atoms): 26 to 551 s each on 16 vCPUs (AMD EPYC, Intel Xeon).", "r²SCAN+rVV10 single point on a slab in our DFT code, with a search for lower electronic states, 2 runs (80 to 84 atoms): 309 to 749 s each on 16 vCPUs (Intel Xeon).", "optB88-vdW single point on a slab in our DFT code, with a search for lower electronic states, 2 runs (80 to 84 atoms): 98 to 137 s each on 16 vCPUs (Intel Xeon).", "RPBE single point on a slab in our DFT code, with a search for lower electronic states, 2 runs (80 to 84 atoms): 41 to 43 s each on 16 vCPUs (AMD EPYC, Intel Xeon).", "searches for saddles and their ends with a learned potential, and not DFT (84 atoms): 19 s on one shared H100.", "rev-vdW-DF2 force constants of an adsorbate by finite differences in our DFT code (84 atoms): 721 s on 16 vCPUs (Intel Xeon)."]}